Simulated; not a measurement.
{"property": "capture of carriers at a defect's level", "host": "Hf₀.₅Zr₀.₅O₂ in hafnia's polar orthorhombic form, with Hf and Zr in alternate (001) planes", "formula": "HfZrO4", "space_group": "Pc", "defect": "N on a site of O next to a vacancy of O", "symbol": "N_O–v_O", "level": "(0/-1)", "lies_on": "site 3 of O's 4 kinds (2 Hf and 2 Zr at a mean 2.19 Å in the crystal) and site 4 of O's 4 kinds (2 Hf and 2 Zr at a mean 2.19 Å in the crystal)", "method": "Every value is calculated by DFT, and not measured, in our plane-wave PAW DFT code. Each is under its method's name: the screened hybrid HSE06; DD-r²SCAN, which is r²SCAN with a share of 1/ε∞ = 0.205 of unscreened exact exchange; the middle-range hybrid HISS; or plain r²SCAN, whose gap is too narrow. The cell has 144 sites, on r²SCAN's lattice, with one mean-value k-point and smooth cutoffs centred on 510 eV (HSE06 and HISS) and 540 eV (DD-r²SCAN and r²SCAN). Each charge's start came from a search of many sites, shapes and spins in r²SCAN and HSE06, on an earlier build. HSE06 relaxed those starts. To find two states that a downhill path joins, one charge's structure is then given the other charge and relaxed. Each method relaxed both states at those spins, and followed each along the line through the minima, with closed shells kept unpolarised. Lower electronic states were searched for at both minima's structures, and not at the other points. The points take a looser SCF tolerance than the default, which moved a test's energy by under 0.2 meV. Where the carrier leaves its orbital on the defect, the difference of the two curves is extended as a straight line. Levels have Kumagai and Oba's correction (Phys. Rev. B 89, 195205), and count from that method's own band edges. The ions beyond the cell are added, as a second vibration that a point charge displaces, to the relaxation energies, Huang–Rhys factors, light, barriers and cross-sections. Cross-sections follow Alkauskas, Yan and Van de Walle (Phys. Rev. B 90, 075202), on each method's anharmonic curves. All take HSE06's electron–phonon coupling with the bands within 26 meV of the edge, uncorrected for the cell's charge, and a point charge's Sommerfeld factor at HSE06's harmonic mean mass. That analysis is by our own code. There is no spin–orbit coupling, dispersion term, vibrational entropy or narrowing of the gap by vibrations.", "lab_check": {"result": "This kind missed most of the marks that were set before it was compared with measurements. Only its levels passed. The figures are HSE06's, mostly for Si, Ge and GaN, and no gate oxide or silicon nitride was checked.", "levels": "Passed in HSE06 and DD-r²SCAN, and missed in the other two. 55 of 57 were found, and missed by 0.13 eV on average (10% of the gap), and by up to 0.67. DD-r²SCAN's missed by 0.13, HISS's by 0.18 and r²SCAN's by 0.28. Differences within a host missed by 0.14 eV, which is 90% of their mean size, though those over 0.2 eV had the right sign in 93% of pairs. The only three in oxides (Ga₂O₃ and ZnO) were all about 0.4 eV too shallow (34 to 71% of their depth). HSE06's gaps of GaN and AlN are 8% too narrow, and the other hybrids' 5 to 16% too wide. Oxides' gaps may be further off.", "relaxation_energies": "Missed. 20 were too large by 0.17 eV on average (53% of the measured mean), as an offset and not a factor, and the other hybrids' were larger still. In GaN about 0.07 eV of that comes from how the measured ones are defined. Changes within a host were good to 28%, and those over 0.1 eV had the right sign in 96% of pairs. Ten phonon energies were 37% too low, largely as they leave out the ions beyond the cell.", "light": "Missed. All 16 energies were too low, by 0.45 eV on average (17%; DD-r²SCAN's missed by 12% and HISS's by 11%) and by up to 1.3 in ZnO, though changes over 0.2 eV within a host all had the right sign. Ten widths in GaN were within 11% on average, but their order was unreliable.", "cross_sections": "Missed badly. 30 of 44 got a value. The 16 that release under three times their relaxation energy were off by a median factor of 10, and by up to 10⁵. The other 14 were off by a median factor of about 6,000, and by up to 10¹⁰ or more, nearly all too low, as were all 7 at attractive centres.", "barriers": "Missed. The cross-sections' own had a value for only 11, which missed by 0.02 eV on average, or as much as their size. Of the 16 classical barriers on the curves, 8 were under 0.1 eV, and the rest were 0.12 to 2.3 eV. So a high barrier or a small cross-section here doesn't show that the real capture is slow."}, "known_error": "A random sample, of 69 levels of 25 defects, was repeated in HSE06 in a cell about twice as large, at one k-point. In gaps over 2 eV the levels moved by 0.3% of the gap on average, the relaxation energies by 1.5% of their mean and the barriers by 5% of theirs. In narrower gaps those were 1.3%, 7% and 27%, the last mostly in a few cases. Cross-sections typically moved under twofold, but at worst by over 10⁵ (in Ge). By the later, fuller set of those repeats, about one in nine distances between the minima, and one in seven Huang–Rhys factors, moved by 10% or more. Searching 26 crossings in all coordinates changed their barriers by about 20% of their mean, and lowered 5 by over 0.1 eV. In a small cell, VASP's HSE06 repeated 172 sums of the two relaxation energies to 0.3% of their mean in the wider gaps, and to 0.5% in the narrower. In one more it ended in another electronic state, and was 55% higher. A barrier that rests on an extended curve is rough. Searching 61 defects again, with three times the random moves, found a lower state at 7 of their 183 stable charges (4%).", "definitions": "Q is the mass-weighted distance along the straight line from the higher charge's minimum (x = 0) to the lower's (x = 1). A charge's relaxation energy is its energy at the other's structure above its own minimum. Its phonon energy is from the cell's curvature along Q about that minimum, and its Huang–Rhys factor counts the phonons in its relaxation. A barrier on the curves is the least classical energy at which the two states meet, with the carrier at its band's edge. Tunnelling or a crossing off the line can make a real activation energy far lower, and a repulsive centre's field adds to it. Marcus's is (released − λ)²/4λ, for the mean relaxation energy λ, where the two are within twofold. A capture is inverted if it releases more than the final charge's relaxation energy. Light's energies are vertical ones, between the level and that band's edge. They're given where they lie in the gap and both charges keep the carrier on the defect, and don't show that it glows. A width is at half height, for a Gaussian. It takes one vibration along the line for all those in the cell, and so is narrower than they would give wherever soft and stiff ones both take part. A cross-section is for direct capture by many phonons alone, into one final structure, and is the coefficient over √(3kT/m), with the density-of-states mass. It leaves out capture through excited or hydrogen-like states, other vibrations, Auger capture and light, so a real one can be far larger. The carrier is taken to be in its band, though many oxides trap holes by themselves. A host's atom between the sites, with an empty site beside it, has sometimes just swung aside by about 1 Å, with its bonds whole. A small v is a vacancy.", "notes_with_values_in_HSE06_unless_they_name_another_method": ["In this host HSE06 traps a hole with no defect, about 0.35 eV from its band's edge. So a defect binds one only by as much as its level is deeper than that.", "Some of these results are doubtful; see the notes after them."], "band_gap_eV": {"HSE06": 5.62, "DD-r²SCAN": 6.33, "HISS": 6.49, "r²SCAN": 4.47}, "level_above_valence_band_eV": {"HSE06": 4.01, "DD-r²SCAN": 4.45, "HISS": 4.7, "r²SCAN": 3.25}, "distance_between_the_minima_u½Å": {"HSE06": 2.73, "DD-r²SCAN": 2.73, "HISS": 2.74, "r²SCAN": 2.65}, "longest_move_of_an_atom_Å": {"HSE06": 0.12, "DD-r²SCAN": 0.12, "HISS": 0.12, "r²SCAN": 0.11}, "part_of_each_relaxation_energy_from_ions_beyond_the_cell_eV": 0.29, "states": [{"charge": 0, "net_spin_μB": 1, "structure_in_HSE06": "One N lies on a 4-fold site of O, with 2 Hf at 2.09 to 2.15 Å, 2 Zr at 2.13 to 2.26 Å and 3 O at 2.58 to 2.71 Å. A 4-fold site of O is empty, 2.38 Å from the N.", "relaxation_energy_eV": {"HSE06": 0.95, "DD-r²SCAN": 0.96, "HISS": 1.02, "r²SCAN": 0.88}, "phonon_energy_meV": {"HSE06": 27, "DD-r²SCAN": 27, "HISS": 28, "r²SCAN": 26}, "Huang_Rhys_factor": {"HSE06": 28.0, "DD-r²SCAN": 28.0, "HISS": 30.0, "r²SCAN": 26.0}}, {"charge": -1, "net_spin_μB": 0, "structure_in_HSE06": "One N lies on a 4-fold site of O, with 2 Hf at 2.08 to 2.13 Å, 2 Zr at 2.10 to 2.22 Å and 3 O at 2.59 to 2.69 Å. A 4-fold site of O is empty, 2.45 Å from the N.", "relaxation_energy_eV": {"HSE06": 0.91, "DD-r²SCAN": 0.93, "HISS": 0.98, "r²SCAN": 0.83}, "phonon_energy_meV": {"HSE06": 27, "DD-r²SCAN": 28, "HISS": 29, "r²SCAN": 27}, "Huang_Rhys_factor": {"HSE06": 26.0, "DD-r²SCAN": 27.0, "HISS": 28.0, "r²SCAN": 24.0}}], "electron_capture": {"reaction": "N_O–v_O(0) + e⁻ → N_O–v_O(-1)", "centre": "neutral", "energy_released_eV": {"HSE06": 1.6, "DD-r²SCAN": 1.88, "HISS": 1.8, "r²SCAN": 1.22}, "barrier_on_the_curves_eV": {"r²SCAN": 0.05}, "Marcus's_barrier_eV": {"HSE06": 0.12, "DD-r²SCAN": 0.23, "HISS": 0.16, "r²SCAN": 0.04}, "emitted_light_eV": {"HSE06": 0.69, "DD-r²SCAN": 0.95, "HISS": 0.82, "r²SCAN": 0.39}, "its_width_at_0_K_eV": {"HSE06": 0.46, "DD-r²SCAN": 0.47, "HISS": 0.48}, "absorbed_light_that_frees_the_carrier_eV": {"HSE06": 2.55, "DD-r²SCAN": 2.85, "HISS": 2.82, "r²SCAN": 2.1}, "direct_multiphonon_cross_section_at_300_K_cm²": {"HSE06": 2.3e-16, "DD-r²SCAN": 1.5e-17, "HISS": 8.5e-17, "r²SCAN": 2.2e-15}, "its_range_among_the_hybrids_in_decades": 1.2, "in_HSE06": {"coupling_eV_per_u½Å": 0.018, "coupling_taken_at": "N_O–v_O(-1)", "Sommerfeld_factor_at_300_K": 1.0, "coefficient_at_300_K_cm³_per_s": 2e-09, "cross_section_cm²": {"150 K": 1.4e-16, "450 K": 3.8e-16}, "its_activation_energy_near_300_K_eV": 0.03}}, "hole_capture": {"reaction": "N_O–v_O(-1) + h⁺ → N_O–v_O(0)", "centre": "attractive", "energy_released_eV": {"HSE06": 4.01, "DD-r²SCAN": 4.45, "HISS": 4.7, "r²SCAN": 3.25}, "barrier_on_the_curves_eV": {"HSE06": "over 2.5", "DD-r²SCAN": "over 2.5", "HISS": "over 2.5"}, "Marcus's_barrier_eV": {"HSE06": "over 2.5", "DD-r²SCAN": "over 2.5", "HISS": "over 2.5", "r²SCAN": 1.67}, "emitted_light_eV": {"HSE06": 3.07, "DD-r²SCAN": 3.48, "HISS": 3.68, "r²SCAN": 2.37}, "its_width_at_0_K_eV": {"HSE06": 0.48, "DD-r²SCAN": 0.49, "HISS": 0.5, "r²SCAN": 0.47}, "absorbed_light_that_frees_the_carrier_eV": {"HSE06": 4.93, "DD-r²SCAN": 5.38, "HISS": 5.68, "r²SCAN": 4.08}, "doubts_on_the_cross_section": "In HSE06 the capture releases over three times its relaxation energy, where one vibration gives far too little, and other routes usually take over. The coupling along the line is very weak, as it is where symmetry forbids it, so other vibrations, or a band just past the edge, may carry the capture. An attractive centre often captures much faster through its hydrogen-like states.", "direct_multiphonon_cross_section_at_300_K_cm²": {"HSE06": "under 1e-24", "DD-r²SCAN": "under 1e-24", "HISS": "under 1e-24", "r²SCAN": "under 1e-24"}, "in_HSE06": {"coupling_eV_per_u½Å": 0.0021, "coupling_taken_at": "N_O–v_O(0)", "Sommerfeld_factor_at_300_K": 9.0}}, "agreement_between_methods": {"the_level_lies": {"in the gap's upper half": "HSE06, DD-r²SCAN, HISS and r²SCAN"}, "the_lower_barrier_on_the_curves_is": {"the electron's": "HSE06, DD-r²SCAN, HISS and r²SCAN"}, "the_electron's_capture_is": {"inverted": "HSE06, DD-r²SCAN, HISS and r²SCAN"}, "the_hole's_capture_is": {"inverted": "HSE06, DD-r²SCAN, HISS and r²SCAN"}, "range_of_λ_among_the_hybrids_as_percent_of_its_mean": 7}, "atoms_in_HSE06": {"orbital_that_takes_the_carrier": "By Löwdin's projections at x = 0.5 and one k-point, which can make like atoms differ, it has 30% on Zr2 (mostly d), 19% on Hf2 (mostly d), 15% on Hf1 (mostly d) and 14% on Zr4 (mostly d), and 2% on the half of the atoms that is furthest from the defect.", "bonds_and_near_distances_that_change_most_Å_from_0_to_-1": ["Zr4–Zr2 3.740 → 3.569", "Zr4–Hf2 4.083 → 3.915", "Hf2–Hf1 3.607 → 3.442", "Zr6–O3 2.424 → 2.333", "Hf2–O9 2.097 → 2.179", "Zr4–O11 2.074 → 2.153", "Zr2–O10 2.137 → 2.214", "O8–Hf1 2.028 → 2.083", "O2–Zr5 2.079 → 2.037"], "shortest_distances_between_a_vacancy's_neighbours_Å": ["Hf–Zr 3.51 → 3.38 (3.42 in the perfect crystal)", "Hf–Zr 3.59 → 3.43 (3.48 in the perfect crystal)", "Hf–Hf 3.61 → 3.44 (3.53 in the perfect crystal)", "Zr–Hf 3.66 → 3.50 (3.48 in the perfect crystal)", "Zr–Zr 3.74 → 3.57 (3.54 in the perfect crystal)", "Zr–Hf 4.08 → 3.91 (3.91 in the perfect crystal)"], "columns": "atom | place at x = 0, in Å from the defect's middle | move to x = 1, in Å | moments at x = 0 and 1, in μB | Bader charges likewise", "nearest_atoms": ["N1 | -0.09 0.00 -1.19 | 0.00 0.00 -0.07 | 0.03 0.00 | -1.81 -1.79", "Hf1 | -1.18 1.41 -0.10 | 0.05 -0.06 0.03 | 0.13 0.00 | 2.64 2.54", "Zr1 | -1.43 -0.96 -2.53 | -0.01 0.00 -0.02 | 0.01 0.00 | 2.69 2.69", "Hf2 | 1.51 -0.99 -0.14 | -0.07 0.05 0.04 | 0.18 0.00 | 2.60 2.49", "Zr2 | 1.20 1.44 2.49 | -0.05 -0.07 -0.06 | 0.30 0.00 | 2.40 2.07", "Zr3 | 1.11 1.34 -2.54 | 0.00 -0.01 -0.02 | 0.01 0.00 | 2.71 2.70", "Zr4 | -1.56 -1.08 2.55 | 0.05 0.07 -0.07 | 0.10 0.00 | 2.68 2.58", "O1 | -0.12 0.02 3.61 | 0.01 -0.01 0.06 | 0.03 0.00 | -1.43 -1.41", "O2 | -0.60 2.30 1.73 | -0.02 0.04 0.02 | 0.03 0.00 | -1.41 -1.39", "O3 | -2.41 0.28 1.20 | -0.08 0.05 -0.01 | 0.01 0.00 | -1.41 -1.41", "O4 | 0.55 2.47 -0.82 | 0.01 -0.01 -0.01 | 0.01 0.00 | -1.38 -1.38", "O5 | 2.67 0.39 1.18 | 0.03 -0.01 0.01 | 0.03 0.00 | -1.42 -1.40", "O6 | 0.11 0.02 -3.87 | -0.01 0.00 -0.03 | 0.00 0.00 | -1.39 -1.39", "O7 | 2.59 0.39 -1.36 | -0.01 0.01 0.02 | 0.00 0.00 | -1.39 -1.39", "O8 | -2.08 3.06 -0.86 | 0.02 0.00 0.04 | 0.01 0.00 | -1.37 -1.38", "O9 | 3.20 -2.01 -0.83 | 0.00 0.01 0.02 | 0.01 0.00 | -1.37 -1.38", "O10 | 0.57 2.38 4.30 | -0.01 0.00 0.01 | 0.01 0.00 | -1.38 -1.38", "O11 | -2.09 -2.02 4.33 | 0.03 0.02 -0.01 | 0.00 0.00 | -1.37 -1.38", "Zr5 | -1.49 4.03 2.46 | 0.00 0.01 0.01 | 0.01 0.00 | 2.74 2.73", "Zr6 | -4.12 1.39 2.50 | 0.00 -0.01 -0.02 | 0.00 0.00 | 2.74 2.74"]}, "curves_in_HSE06": {"columns": "x | Q in u½Å | the cell's energy in eV above its own minimum, of N_O–v_O(0) | of N_O–v_O(-1). Brackets mark a point that the curve leaves out, as one charge's electrons are changing their state there or before it, and a dash one that wasn't obtained.", "points": ["-2.12 | -5.78 | 2.495 | –", "-1.52 | -4.14 | 1.383 | (3.134)", "-0.98 | -2.67 | 0.592 | 2.175", "-0.46 | -1.27 | 0.136 | 1.282", "0.00 | 0.00 | 0.000 | 0.627", "0.25 | 0.68 | 0.040 | 0.361", "0.50 | 1.36 | 0.162 | 0.164", "0.75 | 2.05 | 0.368 | 0.042", "1.00 | 2.73 | 0.659 | 0.000", "1.46 | 4.00 | 1.431 | 0.147", "1.93 | 5.26 | 2.513 | 0.609", "2.39 | 6.53 | 3.913 | 1.409", "2.87 | 7.84 | 5.691 | 2.609"]}, "host_crystal": {"primitive_cell_Å": ["0.0000 5.0511 0.0000", "-0.0077 0.0000 5.0781", "5.2654 0.0000 -0.0080"], "supercell_matrix": [[-2, 1, -1], [1, -2, -1], [-1, -2, 1]], "nearest_image_Å": 12.5, "means_over_directions_in_r²SCAN": {"optical_permittivity": 4.88, "static_permittivity": 23.6, "mean_longitudinal_optical_phonon_meV": 83}, "masses_of_one_band_and_valley_in_HSE06": {"electron": {"density_of_states": 1.8, "harmonic_mean": 1.8}, "hole": {"density_of_states": 2.5, "harmonic_mean": 1.7}}}, "notes_on_the_results": {"notes_with_values_in_HSE06_unless_they_name_another_method": ["This N_O–v_O(0) lies 0.07 eV above the lowest that was found at that charge, which lies on site 1 of O's 4 kinds (1 Hf and 2 Zr at a mean 2.11 Å in the crystal) and site 4 of O's 4 kinds (2 Hf and 2 Zr at a mean 2.19 Å in the crystal). The level between the two charges' lowest states, which needs a change of site, is at 4.09 eV from the valence band's edge."]}, "run_times": ["HSE06 relaxation and search for lower electronic states in our DFT code, 4 runs (143 atoms): 31 to 38 s each on one H100.", "HSE06 in our DFT code: both charges' relaxations, the points of both curves, and the searches for lower electronic states (143 atoms): 240 s on one H100.", "HSE06 relaxation of the perfect supercell, and band edges in the primitive cell, in our DFT code (144 atoms): 24 s on one H200.", "HSE06 electron–phonon couplings with the band edges in our DFT code (143 atoms): 141 s on one H100.", "DD-r²SCAN in our DFT code: both charges' relaxations, the points of both curves, and the searches for lower electronic states (143 atoms): 256 s on one H100.", "DD-r²SCAN relaxation of the perfect supercell, and band edges in the primitive cell, in our DFT code (144 atoms): 24 s on one H200.", "HISS in our DFT code: both charges' relaxations, the points of both curves, and the searches for lower electronic states (143 atoms): 274 s on one H100.", "HISS relaxation of the perfect supercell, and band edges in the primitive cell, in our DFT code (144 atoms): 34 s on one H200.", "r²SCAN in our DFT code: both charges' relaxations, the points of both curves, and the searches for lower electronic states (143 atoms): 1,367 s on 32 vCPUs (AMD EPYC 9755).", "r²SCAN relaxation of the perfect supercell, and band edges in the primitive cell, in our DFT code (144 atoms): 17 s on 32 vCPUs (AMD EPYC)."]}